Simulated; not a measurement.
{"material": "amorphous Al₂Sr₂O₅ on monolayer WS₂", "family": "amorphous insulators on monolayer channels", "design": {"channel": "WS2", "host": "Sr", "guest": "Al", "share": 0.5, "nitrogen": 0}, "what": "one cell of amorphous Al₂Sr₂O₅", "formula": "Al24Sr24O60", "method": "Quenched from the melt with the learned potential PET-MAD, which also gave the vibrations, and relaxed with its cell in r²SCAN (our DFT code). The gap with vibrations is from one snapshot, so its difference from the gap at rest is noisy. A gap is at Γ. It passes over one filled level for every 20 anions, and up to as many empty ones that are spread over fewer than ten atoms. Our DFT code is version 0.2.0, and VASP is version 6.6.1, in our patched build r10. PET-MAD gives forces in two ways, as the gradient of its energy and by a quicker direct prediction, which needn't agree with it. This cell was quenched with the gradient, and the glasses in the method's own check against measurements with the direct forces. The optical permittivity is from r²SCAN in VASP.", "check_against_measurements": {"summary": "This method failed its check, against 20 barriers for holes by photoemission on MoS₂ and WS₂ of one or more layers. A change of insulator was 1.31 eV off (root mean square), where 0.5 was allowed and predicting no change gives 1.28. The values were 1.0 eV off, and the worst, one each of TiO₂ and ZnO, 2.5 eV. Three changes of channel on silica were 0.95 eV off, against 0.57. Six conduction edges by internal photoemission were from 0.4 eV too low to 1.4 eV too high. These figures are from before hydrogen was tethered to the anions in the melt. The channel's gap, which the barrier for electrons subtracts, is unchecked, as are the density, the permittivity and the bonds.", "properties": {}}, "caveats": ["By our own rule, a cell is partly crystallised if its cations' strongest Bragg peak is over half a perfect crystal's. Glassy ones have 0.15 to 0.4 of it, and some lie between.", "The hybrid's gaps of these glasses can miss those of real films by about 2 eV either way. Silica's is 9.9 eV against a measured 8.9 (Afanas'ev and Stesmans, 2000)."], "quench_ps": 13.8, "partly_crystallised": false, "density_g_cm3": 3.55, "optical_permittivity_zz": 2.768, "gap_ev": {"r2scan": 3.429, "hse06": 4.449, "dielectric_dependent_pbe0": 6.156, "dielectric_dependent_pbe0_with_vibrations": 5.861}, "cations": {"Al": {"anions_around": 4.0, "median_bond_angstrom": 1.766}, "Sr": {"anions_around": 5.667, "median_bond_angstrom": 2.541}}, "largest_force_left_ev_angstrom": 0.039, "structure_from_learned_potential": {"lattice_angstrom": [[12.067, 0.0, 0.0], [0.0, 12.067, 0.0], [0.0, 0.0, 12.067]], "sites_fractional": [["O", 0.7184, 0.7166, 0.6515], ["Al", 0.7469, 0.1306, 0.4054], ["O", 0.3315, 0.7617, 0.6183], ["O", 0.2729, 0.182, 0.5296], ["Al", 0.9183, 0.3505, 0.1412], ["Al", 0.6981, 0.9341, 0.2268], ["O", 0.1882, 0.3128, 0.7171], ["Sr", 0.3595, 0.2668, 0.1721], ["Al", 0.3514, 0.7947, 0.0076], ["O", 0.8605, 0.1784, 0.483], ["O", 0.6476, 0.1108, 0.5138], ["Sr", 0.5596, 0.3669, 0.3922], ["Al", 0.0163, 0.5606, 0.7778], ["Sr", 0.669, 0.2346, 0.1193], ["O", 0.858, 0.2575, 0.0471], ["O", 0.2359, 0.3306, 0.3384], ["Al", 0.1876, 0.7447, 0.2495], ["Al", 0.3508, 0.5357, 0.9481], ["O", 0.0148, 0.4292, 0.0688], ["O", 0.6825, 0.8366, 0.8646], ["O", 0.7191, 0.2464, 0.3192], ["O", 0.3945, 0.3923, 0.5142], ["O", 0.5571, 0.3339, 0.8427], ["O", 0.28, 0.7045, 0.359], ["O", 0.0217, 0.9457, 0.8106], ["Al", 0.0424, 0.3044, 0.708], ["Sr", 0.2764, 0.4946, 0.6465], ["Sr", 0.3604, 0.967, 0.6146], ["O", 0.0402, 0.0102, 0.443], ["O", 0.5688, 0.9646, 0.6948], ["O", 0.7788, 0.8141, 0.2022], ["O", 0.2791, 0.896, 0.9339], ["O", 0.6018, 0.686, 0.4063], ["Al", 0.8594, 0.3075, 0.552], ["Sr", 0.4151, 0.0283, 0.3265], ["Sr", 0.8676, 0.7905, 0.7963], ["Sr", 0.9397, 0.0348, 0.6174], ["O", 0.3991, 0.2143, 0.7392], ["O", 0.9137, 0.8347, 0.6045], ["O", 0.5292, 0.3752, 0.1926], ["Sr", 0.9259, 0.8774, 0.3342], ["O", 0.087, 0.6501, 0.2128], ["Al", 0.1597, 0.9719, 0.3723], ["Sr", 0.1325, 0.4641, 0.2421], ["O", 0.3491, 0.27, 0.9633], ["O", 0.1288, 0.1124, 0.9562], ["O", 0.9638, 0.3088, 0.2765], ["O", 0.5708, 0.883, 0.2824], ["Sr", 0.1588, 0.3372, 0.937], ["Al", 0.6141, 0.9791, 0.5583], ["O", 0.7097, 0.8855, 0.4915], ["Sr", 0.8493, 0.4403, 0.9251], ["Al", 0.7884, 0.779, 0.5473], ["Al", 0.5221, 0.9803, 0.0545], ["O", 0.5429, 0.0258, 0.9159], ["O", 0.952, 0.6098, 0.657], ["Al", 0.3332, 0.2839, 0.4384], ["Sr", 0.5535, 0.7235, 0.7504], ["O", 0.2223, 0.0709, 0.7323], ["Al", 0.5915, 0.4613, 0.8984], ["O", 0.0029, 0.319, 0.5716], ["O", 0.6555, 0.5561, 0.8136], ["Sr", 0.8937, 0.1058, 0.9245], ["Sr", 0.7657, 0.6201, 0.2955], ["O", 0.4109, 0.0553, 0.1139], ["O", 0.0005, 0.4143, 0.7946], ["O", 0.122, 0.7238, 0.5326], ["Sr", 0.199, 0.9874, 0.108], ["Al", 0.8279, 0.3458, 0.3274], ["O", 0.279, 0.772, 0.1347], ["O", 0.7546, 0.0586, 0.7944], ["Al", 0.5921, 0.8266, 0.4148], ["O", 0.3456, 0.6797, 0.9184], ["O", 0.6754, 0.4262, 0.0149], ["O", 0.7739, 0.0194, 0.3168], ["Al", 0.413, 0.3197, 0.843], ["Al", 0.643, 0.9707, 0.8252], ["Sr", 0.4554, 0.705, 0.2465], ["Al", 0.5776, 0.4811, 0.1099], ["Al", 0.2697, 0.2015, 0.6723], ["Al", 0.9845, 0.709, 0.5562], ["O", 0.5025, 0.9187, 0.4864], ["O", 0.1181, 0.8723, 0.2708], ["O", 0.2507, 0.4904, 0.0445], ["Sr", 0.1003, 0.6216, 0.0173], ["Al", 0.2543, 0.7669, 0.491], ["O", 0.4876, 0.8339, 0.0513], ["O", 0.8077, 0.411, 0.4553], ["Sr", 0.2041, 0.7835, 0.7763], ["O", 0.4898, 0.5174, 0.9938], ["O", 0.6545, 0.0092, 0.1107], ["O", 0.4379, 0.2196, 0.357], ["O", 0.2624, 0.9109, 0.4546], ["Al", 0.1044, 0.0656, 0.8204], ["Sr", 0.7634, 0.526, 0.6379], ["O", 0.3581, 0.4549, 0.824], ["O", 0.6095, 0.6068, 0.1695], ["O", 0.2164, 0.0759, 0.2886], ["Sr", 0.0837, 0.2085, 0.4065], ["O", 0.9383, 0.6216, 0.8879], ["O", 0.809, 0.4313, 0.2098], ["Sr", 0.6298, 0.2047, 0.7097], ["Sr", 0.3523, 0.0825, 0.9019], ["Sr", 0.6709, 0.747, 0.0403], ["O", 0.8734, 0.7005, 0.4532], ["O", 0.7794, 0.3269, 0.6696], ["O", 0.1526, 0.5972, 0.7946], ["O", 0.0104, 0.1718, 0.7651]]}, "structure_after_r2scan": {"lattice_angstrom": [[12.264, 0.414, 0.432], [0.414, 11.894, -0.156], [0.432, -0.156, 11.93]], "sites_fractional": [["O", 0.735, 0.7261, 0.6818], ["Al", 0.7261, 0.1148, 0.4303], ["O", 0.2653, 0.7168, 0.5784], ["O", 0.3084, 0.1781, 0.5085], ["Al", 0.9122, 0.3448, 0.1444], ["Al", 0.6805, 0.9056, 0.2772], ["O", 0.2033, 0.3246, 0.6808], ["Sr", 0.3745, 0.2729, 0.1473], ["Al", 0.3694, 0.803, 0.9948], ["O", 0.8111, 0.1663, 0.5341], ["O", 0.6026, 0.0994, 0.5165], ["Sr", 0.5563, 0.3858, 0.3636], ["Al", 0.0122, 0.5624, 0.7737], ["Sr", 0.6747, 0.1923, 0.1332], ["O", 0.849, 0.2629, 0.0438], ["O", 0.2376, 0.3419, 0.3301], ["Al", 0.1749, 0.7574, 0.2137], ["Al", 0.3394, 0.547, 0.9531], ["O", 0.0174, 0.4157, 0.0806], ["O", 0.6931, 0.8393, 0.8934], ["O", 0.7151, 0.2294, 0.3362], ["O", 0.394, 0.4034, 0.4939], ["O", 0.5629, 0.3441, 0.8546], ["O", 0.2518, 0.6677, 0.308], ["O", 0.1075, 0.946, 0.7525], ["Al", 0.0621, 0.3032, 0.6915], ["Sr", 0.2939, 0.5104, 0.642], ["Sr", 0.2637, 0.9564, 0.5842], ["O", 0.0975, 0.0197, 0.473], ["O", 0.5973, 0.0036, 0.739], ["O", 0.762, 0.7873, 0.2189], ["O", 0.3263, 0.9091, 0.908], ["O", 0.5977, 0.6565, 0.4809], ["Al", 0.8515, 0.3041, 0.5705], ["Sr", 0.4261, 0.0448, 0.3327], ["Sr", 0.8701, 0.7922, 0.7958], ["Sr", 0.9572, 0.037, 0.626], ["O", 0.4306, 0.2442, 0.7153], ["O", 0.907, 0.8443, 0.5966], ["O", 0.5536, 0.3562, 0.1586], ["Sr", 0.9344, 0.8326, 0.3118], ["O", 0.0594, 0.6866, 0.1898], ["Al", 0.1735, 0.9681, 0.3522], ["Sr", 0.1503, 0.4972, 0.2407], ["O", 0.3507, 0.2607, 0.9452], ["O", 0.131, 0.1079, 0.9501], ["O", 0.9477, 0.2732, 0.2714], ["O", 0.556, 0.8542, 0.3446], ["Sr", 0.1674, 0.3455, 0.9249], ["Al", 0.5828, 0.9808, 0.5951], ["O", 0.6752, 0.8758, 0.5248], ["Sr", 0.8335, 0.4118, 0.8889], ["Al", 0.7823, 0.7889, 0.5629], ["Al", 0.5318, 0.9775, 0.0734], ["O", 0.6003, 0.0522, 0.9643], ["O", 0.9856, 0.6206, 0.6464], ["Al", 0.3407, 0.2945, 0.419], ["Sr", 0.5553, 0.7657, 0.7732], ["O", 0.2704, 0.1001, 0.731], ["Al", 0.5718, 0.4869, 0.8897], ["O", 0.9947, 0.291, 0.5685], ["O", 0.5848, 0.5719, 0.7786], ["Sr", 0.9345, 0.1116, 0.9346], ["Sr", 0.7381, 0.6107, 0.3204], ["O", 0.4116, 0.0607, 0.1079], ["O", 0.0136, 0.4143, 0.7852], ["O", 0.0796, 0.7423, 0.4442], ["Sr", 0.2228, 0.0082, 0.0937], ["Al", 0.8192, 0.3262, 0.3355], ["O", 0.281, 0.7919, 0.1157], ["O", 0.8154, 0.0207, 0.8177], ["Al", 0.5612, 0.7988, 0.4798], ["O", 0.3593, 0.6848, 0.9075], ["O", 0.6734, 0.5042, 0.9895], ["O", 0.7682, 0.9912, 0.3488], ["Al", 0.4226, 0.3297, 0.8395], ["Al", 0.6839, 0.9807, 0.8556], ["Sr", 0.4335, 0.7331, 0.2447], ["Al", 0.5737, 0.4856, 0.1043], ["Al", 0.309, 0.2177, 0.6514], ["Al", 0.9763, 0.7127, 0.5393], ["O", 0.4738, 0.8902, 0.5782], ["O", 0.112, 0.8952, 0.2465], ["O", 0.2344, 0.5068, 0.047], ["Sr", 0.0491, 0.6008, 0.0147], ["Al", 0.2225, 0.7381, 0.4436], ["O", 0.498, 0.8313, 0.052], ["O", 0.8005, 0.3964, 0.4669], ["Sr", 0.2211, 0.7733, 0.7829], ["O", 0.469, 0.5151, 0.0077], ["O", 0.617, 0.9946, 0.183], ["O", 0.4485, 0.2359, 0.3257], ["O", 0.2786, 0.8696, 0.396], ["Al", 0.1462, 0.0752, 0.8057], ["Sr", 0.7122, 0.5415, 0.6198], ["O", 0.349, 0.4596, 0.8298], ["O", 0.5817, 0.5944, 0.2021], ["O", 0.2322, 0.0789, 0.2844], ["Sr", 0.1, 0.2148, 0.3918], ["O", 0.906, 0.6088, 0.8797], ["O", 0.8002, 0.4246, 0.2277], ["Sr", 0.6383, 0.2175, 0.6968], ["Sr", 0.4146, 0.0773, 0.8702], ["Sr", 0.6869, 0.713, 0.045], ["O", 0.8552, 0.6942, 0.4607], ["O", 0.7821, 0.3516, 0.6974], ["O", 0.1339, 0.6074, 0.821], ["O", 0.0408, 0.1765, 0.763]]}, "run_times": ["r²SCAN and HSE06 on the channel in our DFT code, 2 runs (3 to 12 atoms): 22 to 28 s each on 16 vCPUs (AMD EPYC, Intel Xeon).", "melt and quench of the film with PET-MAD, 16 runs (138 atoms): 808 to 5,448 s each on 4 vCPUs (AMD EPYC, Intel Xeon).", "relaxation of the sheet on the film with PET-MAD and D3, 16 runs (174 atoms): 375 to 2,332 s each on 4 vCPUs (AMD EPYC).", "r²SCAN+rVV10 relaxation of the stack in our DFT code, 16 runs (174 atoms): 80 to 173 s each on 16 vCPUs (AMD EPYC).", "melt, quench and vibrations of the glass with PET-MAD, on its energy's gradient, 6 runs (108 atoms): 2,146 to 4,028 s each on 4 vCPUs (AMD EPYC, Intel Xeon).", "r²SCAN relaxation of the glass in our DFT code, 6 runs (108 atoms): 80 to 471 s each on 16 vCPUs (AMD EPYC, Intel Xeon).", "levels of the glass in our DFT code, once with HSE06 and twice with dielectric-dependent PBE0, 6 runs (108 atoms): 180 to 767 s each on 16 vCPUs (AMD EPYC, Intel Xeon)."]}